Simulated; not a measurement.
{"formula": "KBeCrTe3", "space_group": "Cmcm", "property": "plasma frequency and Fermi velocity", "method": {"name": "r²SCAN+rVV10", "program": "The DFT code and BoltzTraP2 26.3.1", "known_error": "In our tests on 28 metals, its plasma frequencies missed the measured ones by 13% in the median and were mostly too high, most of all in the magnets Fe and FeSn, at 1.7 and 2.6 times the measured."}, "notes": ["BoltzTraP2 interpolated the bands from 2024 irreducible k-points. The sums over the Fermi surface are at 300 K, without spin–orbit coupling. The plasma frequency is Drude's, unscreened. All electrons are taken to have one mean free path λ, which isn't calculated. Correlations that make electrons heavier are left out.", "These are the figures of the magnetic order that is given, and can change much with that order.", "The remaining notes are on the crystal's structure and ground state.", "r²SCAN+rVV10 can give a metal moments that are too large, or that the real one lacks, and can choose the wrong order."], "caution": "Some of these results are doubtful; see the notes after them.", "values": {"plasma_frequency_eV": 1.19, "rms_fermi_velocity_1e5_m_per_s": 3.27, "resistivity_times_mean_free_path_1e-16_ohm_m2": 122, "lowest_plasma_frequency_eV": 0.19, "highest_plasma_frequency_eV": 1.59, "resistivity_times_mean_free_path_along_best_axis_1e-16_ohm_m2": 68.1, "resistivity_times_mean_free_path_along_worst_axis_1e-16_ohm_m2": null, "spin_polarisation_of_current_percent": 86}, "structure": {"cell": {"a": 4.013, "b": 15.308, "c": 10.688}, "sites": [["K", "4c", 0, 0.2515, 0.25], ["Be", "4c", 0, 0.5376, 0.25], ["Cr", "4a", 0, 0, 0], ["Te", "4c", 0, 0.9403, 0.25], ["Te", "8f", 0, 0.3812, 0.5537]], "relaxed_in": "r²SCAN+rVV10", "starting_structure": "a calculated one from the Open Quantum Materials Database"}, "ground_state": {"method": "r²SCAN+rVV10", "program": "dft", "energy_above_hull_meV_per_atom": 33, "magnetic_order": "ferromagnetic", "kind_of_order_is_decided_in_this_method": false}, "notes_on_the_results": {"notes": ["The plasma frequency is 1.59 eV along c, 1.30 along a and 0.19 along b, with a root mean square of 1.19.", "The resistivity times λ is 68.1 × 10⁻¹⁶ Ω m² along c, 104 along a and 3000 along b, with a harmonic mean of 122. A product of over 999 isn't given as a value, since it is only rough, and the k-mesh's noise can make it far too low.", "The mean plasma frequency is 1.15 eV for the majority spin and 0.31 eV for the minority spin, which add in squares. In these sums the two spins have 0.12 and 0.01 states per eV and atom, with root-mean-square velocities of 3.34 and 2.63 × 10⁵ m/s. With one relaxation time, the current's spin polarisation is 86%, in favour of the majority spin.", "A plasma frequency under 0.2 eV may be mostly the k-mesh's noise.", "In this method it has few carriers, whose number rests on a slight overlap of the bands, so these figures are only rough.", "The remaining notes are on the crystal's structure and ground state.", "The magnetic order is undecided, since the lowest states are too close to rank with confidence."]}, "run_times": {"this_property": ["r²SCAN+rVV10 single point with band energies, 12 runs (12 atoms, 320 k-points, spin-polarised): from 34 s (bands at 134 k-points) to 1.8 min (bands at 64 k-points) on 16 vCPUs, summing to 14 min.", "BoltzTraP2, band interpolation and Boltzmann transport, 5 runs (12 atoms, 7 bands): from 2 s (64 irreducible k-points) to 24 s (2,024 irreducible k-points) on 4 vCPUs (AMD EPYC), summing to 37 s.", "Together these used 3.9 vCPU-hours."]}}